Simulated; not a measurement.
{"formula": "Ag5BiTe4", "space_group": "Pmmn", "property": "refractive index and optical absorption", "method": {"name": "r²SCAN with spin–orbit coupling, by independent particles, with the shift that would give HSE06's gap without the coupling, and without excitons, local fields or phonons", "program": "dft", "known_error": "In our tests it missed 15 measured gaps of compounds of Tl, Pb or Bi by 0.4 eV on average, mostly too low, and eight refractive indices were 4% too high."}, "notes": ["Each transition is smeared by 0.1 eV, which limits how well an onset is placed.", "The onsets share the error of HSE06's gap. In our tests on 80 compounds of Cu or Ag, HSE06 missed the measured gap by 0.35 eV on average, and was usually too narrow.", "The remaining notes are on the crystal's structure and ground state.", "The ground state's band edges weren't searched for again with spin–orbit coupling, so its gap with that may be too wide. The ground state's two gaps alone don't show whether spin–orbit coupling has inverted the bands.", "r²SCAN+rVV10 puts Cu's and Ag's filled d levels too high, so such a compound's gap is typically 0.6 to 1.1 eV too narrow, and can close."], "caution": "The crystal's structure or ground state is in some doubt; see the notes after the results.", "values": {"refractive_index_at_long_wavelengths": 4.37, "electronic_permittivity": 19.1, "refractive_index_at_589_nm": 4.22, "refractive_index_at_589_nm_by_polarisation": {"along a": 4.74, "along b": 3.84, "along c": 4.12}, "birefringence_at_long_wavelengths": 1.359, "birefringence_at_589_nm": 0.906, "abbe_number": null, "onset_of_direct_absorption_at_1_per_μm_eV": 0.69, "onset_above_band_gap_eV": 0.31, "onset_of_direct_absorption_at_10_per_μm_eV": 1.22, "direct_absorption_at_589_nm_per_μm": 44, "efficiency_of_an_ideal_solar_cell_0.5_μm_thick_by_direct_absorption_percent": 7.3}, "structure": {"origin_choice": 2, "cell": {"a": 11.343, "b": 10.039, "c": 4.548}, "sites": [["Ag", "2a", 0.25, 0.25, 0.1146], ["Ag", "8g", 0.0636, 0.0503, 0.2414], ["Bi", "2b", 0.25, 0.75, 0.6389], ["Te", "4e", 0.25, 0.0572, 0.6252], ["Te", "4f", 0.5542, 0.25, 0.9254]], "relaxed_in": "r²SCAN+rVV10", "starting_structure": "a calculated one from the Alexandria database"}, "ground_state": {"method": "r²SCAN+rVV10", "program": "dft", "energy_above_hull_meV_per_atom": 41, "magnetic_order": "none"}, "notes_on_the_results": {"notes": ["Every transition is moved up by 0.30 eV, which without the coupling would make the least direct gap 0.66 eV, as in HSE06. The coupling narrows r²SCAN's least direct gap by 0.01 eV, to 0.34 eV, which the shift makes 0.64 eV. It narrows r²SCAN's band gap by 0.02 eV, and the same change turns the 0.40 eV in HSE06 into 0.38 eV.", "Some polarisation reaches 1 per μm at 0.64 eV, and at 1.07 eV all of them do, a spread of 0.42 eV. By axis, it is first reached at 1.01 eV along a, 0.64 eV along b and 1.07 eV along c.", "Up to 8 eV, the mean ε₂, smoothed by 0.1 eV, has a peak of 19 at 2.4 eV.", "Light of 589 nm lies above the direct gap, so the index there is the real part of a complex one, which we haven't tested and which can change fast with the wavelength. The mean index doesn't rise from 656 nm to 486, where it is 4.42 and 3.73, so it has no Abbe number.", "Sunlight (AM1.5G) offers 67.2 mA/cm² above the band gap of 0.38 eV, of which a film 500 nm thick on a mirror, with no reflection at its front, absorbs 58.6 by direct transitions. With only the radiative loss of a perfect absorber with that gap, a film's efficiency would be 7.3%.", "Without the coupling, by the same functional and shift, absorption would reach 1 per μm at 0.72 eV, which is 0.32 eV above its band gap of 0.40 eV; the spread between polarisations would be 0.62 eV; at 589 nm the absorption would be 43 per μm and the index 4.83; a film's efficiency would be 7.6%.", "The remaining notes are on the crystal's structure and ground state.", "The crystal's relaxation moved far from the starting structure."]}, "run_times": {"this_property": ["r²SCAN single point, 2 runs (20 atoms): 18 s (20 k-points) and 47 s (84 k-points) on 4 vCPUs (Intel Xeon).", "r²SCAN single point with band energies, 2 runs (20 atoms, 40 k-points): 32 s (bands at 31 k-points) and 37 s (bands at 79 k-points) on 16 vCPUs (Intel Xeon).", "r²SCAN single point with band energies (20 atoms, 40 k-points, bands at 10 k-points): 37 s on 4 vCPUs (Intel Xeon).", "HSE06 single point with band energies, 2 runs (20 atoms, 32 k-points): 64 s (bands at 3 k-points) and 66 s (bands at 4 k-points) on 32 vCPUs (AMD EPYC).", "HSE06 single point (20 atoms, 32 k-points): 2.0 min on 32 vCPUs (AMD EPYC).", "r²SCAN+SOC single point with band energies (20 atoms, 36 k-points, with a search for the band edges over many further k-points): 88 s on 16 vCPUs (Intel Xeon).", "r²SCAN+SOC ground state and band symmetries (20 atoms, 96 k-points): 11 min on 16 vCPUs (Intel Xeon).", "r²SCAN+SOC single point with independent-particle optics (20 atoms, 72 k-points, 576-point k-mesh for the optics, 536 bands): 32 min on 16 vCPUs (Intel Xeon).", "r²SCAN single point with independent-particle optics (20 atoms, 72 k-points, 576-point k-mesh for the optics, 268 bands): 4.6 min on 16 vCPUs (Intel Xeon).", "r²SCAN single point with independent-particle optics (20 atoms, 72 k-points, 36-point k-mesh for the optics, 268 bands, k·p interpolation between the k-points): 4.8 min on 4 vCPUs (Intel Xeon).", "Together these used 16 vCPU-hours."]}}